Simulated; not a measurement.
{"formula": "Li2P2S6", "space_group": "C2/m", "property": "lattice thermal conductivity", "of": {"temperature_K": 300}, "method": {"name": "harmonic phonons by finite displacements in r²SCAN", "program": "Our DFT code for the forces and phonopy 4.13 for the interpolation, with our own scripts for the force constants and sums", "known_error": "In our tests of r²SCAN, 11 of 136 crystals with a measured structure had an imaginary mode, and in 7 crystals whose lowest mode was at 20i to 73i cm⁻¹, VASP's lay within 9 cm⁻¹ of it."}, "notes": ["Wavevectors q are in the reciprocal axes of the conventional cell.", "The remaining notes are on the crystal's structure and ground state.", "The gap in r²SCAN is typically 20 to 30% too narrow, by our tests."], "values": {"conductivity_W_per_m_K": null}, "structure": {"cell": {"a": 11.231, "b": 7.065, "c": 6.61, "beta": 125.88}, "sites": [["Li", "4g", 0, 0.2423, 0], ["P", "4i", 0.1519, 0, 0.5769], ["S", "4h", 0, 0.2205, 0.5], ["S", "4i", 0.1943, 0, 0.3226], ["S", "4i", 0.3199, 0, 0.9344]], "relaxed_in": "r²SCAN", "starting_structure": "a measured one from the Crystallography Open Database"}, "ground_state": {"method": "r²SCAN", "program": "our DFT code", "energy_above_hull_meV_per_atom": 16, "magnetic_order": "none"}, "notes_on_the_results": {"notes": ["No conductivity was calculated, since the Boltzmann equation needs every phonon to be real.", "There are imaginary modes at 4 of the 10 wavevectors that were calculated. The lowest calculated mode is 16i cm⁻¹ at q = (1/4, 0, 0). It has 70% of its kinetic energy on S, 17% on P and 13% on Li, and moves the atoms mostly along b. Li moves furthest. So the crystal would probably distort at 0 K, unless zero-point motion prevents it. Heat can make such a structure stable, which harmonic phonons can't show."]}, "run_times": {"this_property": ["Our DFT code, r²SCAN single point, 25 runs (10 atoms): from 12 s (135 k-points) to 30 s (144 k-points) on 4 vCPUs (AMD EPYC), summing to 8.0 min.", "Our DFT code, r²SCAN single point, 114 runs: from 6 s (20 atoms, 64 k-points) to 50 s (80 atoms, 25 k-points) on 16 vCPUs (AMD EPYC), summing to 30 min.", "Our DFT code, r²SCAN DFPT permittivity and Born charges with their ground state (10 atoms, 4×4×4 k-mesh, further k-points of its own for the field's response): 11 s on 16 vCPUs (AMD EPYC).", "phonopy, phonon spectrum and thermal properties from given force constants (10 atoms): 3 s on 4 vCPUs (Intel Xeon).", "phonopy, phonon density of states from given force constants (10 atoms): 2 s on 4 vCPUs (Intel Xeon).", "Together these used 8.6 vCPU-hours."]}}